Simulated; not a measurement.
{"formula": "CaNi4O8", "space_group": "R-3m", "property": "dielectric response", "method": {"name": "r²SCAN+U (U = 2.4 eV on Ni) finite displacements for the vibrations and the Born charges, by forces and Berry phases, and HSE06 perturbation theory for the electronic permittivity, at 0 K, in its magnetic order and averaged over that order's domains", "program": "dft", "known_error": "In our tests of this method on magnetic insulators in which HSE06 gave a value, most of them with a U, the electronic permittivity was typically 5% from the measured one (12 crystals, whose mean errors reached 10%), and the static one typically 7% (15, many measured at room temperature, whose mean errors reached 21%)."}, "notes": ["Perturbation theory here doesn't take r²SCAN with spin, so the electronic permittivity is HSE06's, on the same structure.", "The indices and the reflectance, at normal incidence, hold well below the gap and above the vibrations, and the polarisability is by Clausius and Mossotti's relation. A single permittivity is a mean over directions, and the single index and the reflectance follow from the mean electronic permittivity. The principal indices are listed lowest first, and the birefringence is their spread.", "Tensors have x along a and y in the plane of a and b, and a Born tensor is that of the atom at its site's listed position, with a row for each direction of the field. An element's sites are numbered in the structure's order.", "The listed frequencies are harmonic, at Γ and transverse, with each degenerate set given once. Stability away from Γ wasn't calculated.", "The remaining notes are on the crystal's structure and ground state.", "In our tests on oxides of divalent Mn or Ni, the gap in r²SCAN with a U was mostly too narrow, by up to 1.8 eV.", "r²SCAN+U can choose the wrong magnetic order, or give one to a crystal that really has none."], "caution": "Some of these results are doubtful; see the notes after them.", "values": {"static_permittivity": 10.0, "electronic_permittivity": 6.06, "ionic_permittivity": 3.94, "refractive_index": 2.46, "principal_refractive_indices": [1.693, 2.767, 2.767], "birefringence": 1.074, "reflectance_below_the_gap": 0.178, "electronic_polarisability_Å3_per_formula_unit": 23.2, "static_permittivity_tensor": [[12.4, 0, 0], [0, 12.4, 0], [0, 0, 5.12]], "electronic_permittivity_tensor": [[7.65, 0, 0], [0, 7.65, 0], [0, 0, 2.86]], "born_charges_e": [{"site": "Ca", "mean": 2.47, "tensor": [[1.59, 0, 0], [0, 1.59, 0], [0, 0, 4.24]]}, {"site": "Ni1", "mean": 1.93, "tensor": [[2.58, 0, 0], [0, 2.58, 0], [0, 0, 0.64]]}, {"site": "Ni2", "mean": 2.76, "tensor": [[2.38, 0, 0], [0, 5.31, -0.94], [0, -0.3, 0.58]]}, {"site": "O1", "mean": -1.62, "tensor": [[-2.28, 0, 0], [0, -2.28, 0], [0, 0, -0.31]]}, {"site": "O2", "mean": -1.57, "tensor": [[-1.38, -0.84, 0.01], [-0.84, -2.34, 0], [-0.08, 0.04, -1.0]]}], "infrared_active_frequencies_cm-1": [147, 188, 258, 277, 281, 394, 442, 527, 537, 553, 566, 594, 619, 655], "permittivity_that_each_adds": [0.67, 0.03, 0.03, 0.58, 0.04, 0.16, 0.04, 0.9, 1.19, 0.06, 0.05, 0.01, 0.15, 0.05], "other_optical_frequencies_cm-1": [261, 428, 446, 460, 488, 505, 538, 574, 590, 610], "highest_polar_longitudinal_frequency_cm-1": 677}, "structure": {"cell": {"a": 5.662, "c": 16.746}, "sites": [["Ca", "3a", 0, 0, 0], ["Ni", "3b", 0, 0, 0.5], ["Ni", "9d", 0.5, 0, 0.5], ["O", "6c", 0, 0, 0.2233], ["O", "18h", 0.1557, 0.8443, 0.1073]], "relaxed_in": "r²SCAN+U (U = 2.4 eV on Ni)", "starting_structure": "a calculated one from the Materials Project"}, "ground_state": {"method": "r²SCAN+U", "program": "dft", "energy_above_hull_meV_per_atom": 24, "magnetic_order": "antiferromagnetic"}, "notes_on_the_results": {"notes": ["Of the 3.94 that the ions add to the mean permittivity, 1.19 comes from the vibration at 537 cm⁻¹ (kinetic energy 73% O and 27% Ni), 0.90 from that at 527 cm⁻¹ (79% O and 21% Ni) and 0.67 from that at 147 cm⁻¹ (79% Ca and 14% Ni). The polar vibrations' mean frequency, weighted by what each adds and taken over inverse squares, is 281 cm⁻¹.", "The lowest optical vibration's kinetic energy is 79% Ca and 14% Ni, and the highest one's 63% O and 37% Ni.", "Where the gap without exact exchange is narrow or closed, as it is here, HSE06's electronic permittivity can be far off.", "The structure's symmetry forbids piezoelectricity.", "For comparison, the crystal was relaxed again and calculated wholly in PBEsol, with a U of 6.2 eV on Ni. Its volume there is 0.2% smaller. That gives a mean electronic permittivity of 6.71 and a static one of 10.5, with the lowest vibration at 146 cm⁻¹. That relaxation, and any run in PBEsol with phonons or Berry phases, count in this record's times, but not in its values."]}, "run_times": {"this_property": ["r²SCAN+U finite-difference Γ-point phonons with their ground state (26 atoms, 144 k-points, spin-polarised): 70 min on 16 vCPUs (AMD EPYC).", "r²SCAN+U single point with Berry-phase polarisation, 24 runs (26 atoms, 196 k-points, spin-polarised): 2.4 to 8.4 min each on 16 vCPUs (AMD EPYC), summing to 2.0 h.", "HSE06 single point (26 atoms, 30 k-points, spin-polarised): 7.0 min on 16 vCPUs (AMD EPYC).", "HSE06 DFPT permittivity and Born charges with their ground state (26 atoms, 30 k-points, spin-polarised): 57 min on 32 vCPUs (AMD EPYC).", "PBEsol+U single point (26 atoms, 30 k-points, spin-polarised): 85 s on 4 vCPUs (Intel Xeon).", "PBEsol+U single point, 2 runs (26 atoms, spin-polarised): 66 s (144 k-points) and 87 s (192 k-points) on 16 vCPUs (Intel Xeon).", "PBEsol+U relaxation (26 atoms, 64 k-points, spin-polarised, 5 steps): 1.7 min on 16 vCPUs (Intel Xeon).", "PBEsol+U single point with band energies, 3 runs (26 atoms, 144 k-points, spin-polarised): from 60 s (bands at 141 k-points) to 73 s (bands at 27 k-points) on 16 vCPUs, summing to 3.4 min.", "PBEsol+U DFPT Γ-point phonons, permittivity and Born charges with their ground state (26 atoms, 144 k-points, 288-point k-mesh for the field's response in a reduced basis, spin-polarised): 2.5 h on 32 vCPUs (AMD EPYC).", "Together these used 164 vCPU-hours."]}}